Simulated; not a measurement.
{"formula": "Zn2GaF8", "space_group": "P-1", "property": "magnetocrystalline anisotropy and orbital moments", "method": {"name": "r²SCAN with spin–orbit coupling, by second variation with a local stand-in for r²SCAN's exchange–correlation kernel in the spins' response", "program": "dft", "known_error": "On 20 ferromagnetic metals in our tests, given their measured structures and orders, it had the measured easy direction for 15 and the anisotropy constant within a factor of two for 10, but another order can reverse its sign."}, "notes": ["These values belong to the calculated collinear order, which may well not be the real one, and another order would have others.", "The finest k-mesh has 2,912 points, with 80 empty bands and a smearing of 0.1 eV.", "An element's sites are numbered as they come in the structure.", "The remaining notes are on the crystal's structure and ground state.", "Without a U, r²SCAN+rVV10 can turn an insulating oxide or halide with moments into a metal.", "r²SCAN+rVV10 can give a metal moments that are too large, or that the real one lacks, and can choose the wrong order."], "caution": "The crystal's structure or ground state is in some doubt; see the notes after the results.", "structure": {"cell": {"a": 2.99, "b": 4.735, "c": 9.574, "alpha": 99.72, "beta": 90.89, "gamma": 106.35}, "sites": [["Zn", "2i", 0.2761, 0.5217, 0.3532], ["Ga", "1a", 0, 0, 0], ["F", "2i", 0.1162, 0.2489, 0.1769], ["F", "2i", 0.101, 0.2395, 0.6825], ["F", "2i", 0.3578, 0.7062, 0.5679], ["F", "2i", 0.405, 0.7826, 0.0579]], "relaxed_in": "r²SCAN+rVV10", "starting_structure": "a calculated one from the Alexandria database"}, "values": {"anisotropy_constant_MJ_per_m3": null}, "ground_state": {"method": "r²SCAN+rVV10", "program": "dft", "energy_above_hull_meV_per_atom": 113, "magnetic_order": "ferromagnetic", "kind_of_order_is_decided_in_this_method": false}, "notes_on_the_results": {"notes": ["None of the figures below is given as a value, since it is an oxide or a halide that comes out as a metal, which is often false and then spoils the anisotropy.", "Spin–orbit coupling is added to the collinear state by second variation. In r²SCAN the spin moments within atomic spheres are Zn 0.17, F1 0.04, F2 0.16, F3 0.13 μB. The net spin moment gives μ₀M = 0.09 T.", "The easiest direction comes out as [−0.90 1 0.01]. Spins along [1 0.65 0.80] cost 0.0142 meV per magnetic atom more, and along [1 0.44 −0.12], the hardest, 0.0477. The barrier between the first two is K = 0.0356 MJ/m³, to within about 0.0023 from the k-points and their smearing.", "Orbital moments within atomic spheres, in second variation, with the spins along [−0.90 1 0.01] and then along [1 0.65 0.80], and positive where parallel to the atom's spin: Zn 0.004 and 0.019; F2 0.001 and −0.005 μB.", "The remaining notes are on the crystal's structure and ground state.", "The crystal's relaxation moved far from the starting structure.", "The magnetic order is undecided, since the lowest states are too close to rank with confidence.", "The ground state's Fermi level lies about 0.3 eV below a gap of about 5.5 eV, with 1 hole between them for every 11 atoms."]}, "run_times": {"this_property": ["r²SCAN single point with force-theorem magnetic anisotropy, 2 runs (11 atoms, 364 k-points, spin-polarised): 93 s and 4.4 min (2,912-point k-mesh for the non-self-consistent bands) on 16 vCPUs (AMD EPYC).", "pymatgen, Ewald sums of magnetic dipoles: 1 s on 4 vCPUs (AMD EPYC).", "Together these used 95 vCPU-minutes."]}}